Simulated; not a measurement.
{"formula": "Sc2CF2", "space_group": "P-3m1", "property": "point defect", "of": {"defect": "C vacancy"}, "method": {"name": "HSE06 supercell at one k-point, with the atoms held where r²SCAN+rVV10 left them after a search in PBEsol, and corrected for its size", "program": "VASP 6.6.1, with our DFT code for the band gap and the permittivities, and pydefect 0.10.1 for the correction", "known_error": "Seven anion vacancies' levels were 0.5 eV from measured ones on average."}, "notes": ["Charges from +4 to 0 were calculated, in a supercell of 90 atoms whose images lie 9.9 Å apart. There, at one mean-value k-point, away from Γ, VASP relaxed ten defect structures with PBEsol, and then, with r²SCAN+rVV10, the best at each charge that the defect held. A relaxation stops, often at its first step in the second functional, once it is predicted to gain under 4 meV more in the first or 8 meV in the second, and that gain is counted. One that runs out of steps may have up to 50 meV left. The size correction (after Kumagai and Oba) uses a static permittivity of 10 to 31 by axis.", "Each charge's spin was chosen at a k-point that splits degenerate levels, and in PBEsol unless another came close there, so a higher one may be the true one.", "The remaining notes are on the crystal's structure and ground state.", "The gap in r²SCAN+rVV10 is typically 20 to 30% too narrow, by our tests."], "caution": "Some of these results are doubtful; see the notes after them.", "values": {"host_band_gap_eV": 1.85, "stable_charges": [3, 2, 1, 0], "further_charges_may_be_stable": true, "transition_levels": [{"charges": "+3/+2", "above_valence_band_eV": 0.09, "below_conduction_band_eV": 1.76}, {"charges": "+2/+1", "above_valence_band_eV": null, "below_conduction_band_eV": null}, {"charges": "+1/0", "above_valence_band_eV": null, "below_conduction_band_eV": null}]}, "structure": {"cell": {"a": 3.302, "c": 6.435}, "sites": [["Sc", "2d", "1/3", "2/3", 0.1954], ["C", "1a", 0, 0, 0], ["F", "2d", "1/3", "2/3", 0.6367]], "relaxed_in": "r²SCAN+rVV10", "starting_structure": "a calculated one from the Open Quantum Materials Database"}, "ground_state": {"method": "r²SCAN+rVV10", "program": "our DFT code", "energy_above_hull_meV_per_atom": 0, "magnetic_order": "none"}, "notes_on_the_results": {"notes": ["VASP then ran HSE06 on four of the defect's structures and on the perfect cell, with the atoms held. Those are the states that were stable in r²SCAN or might become so, and the hybrid hasn't tested any other charge. The valence-band top is the perfect cell's highest level, moved by r²SCAN's step from its k-point to the true top, and the gap of 1.9 eV is HSE06's by our DFT code.", "A carrier is widely spread in the hybrid. In so small a cell its exchange with itself and the size correction then make its level too deep, so that isn't settled.", "As the Fermi level rises through the gap, the defect's charge goes from +3 to +2, then +1, then 0. (+3/+2) lies 0.09 eV above the valence-band top and 1.76 eV below the conduction-band bottom. (+2/+1) isn't settled, and came out 1.62 eV above the valence-band top and 0.23 eV below the conduction-band bottom. (+1/0) isn't settled, and came out 1.84 eV above the valence-band top and 0.02 eV below the conduction-band bottom. No negative state was found to be stable in the gap.", "Counting from the valence-band top, the study from r²SCAN+rVV10's energies, in the same gap, has (+3/+2) at 0.04 eV; (+2/+1) at 1.78 eV; (+1/0) not settled.", "At a charge of +3, with one unpaired electron and 79% of the atoms' spin on six Sc, its 6 nearest Sc (at first 2.28 Å away) move about 0.2 Å outwards. At a charge of +2, its 6 nearest Sc (at first 2.28 Å away) move about 0.15 Å outwards. At a charge of +1, with one unpaired electron, its 6 nearest Sc (at first 2.28 Å away) move about 0.1 Å outwards. At a charge of 0, with two unpaired electrons, its 6 nearest Sc (at first 2.28 Å away) move about 0.1 Å outwards.", "At a charge of +1 and 0 a carrier has a wide orbital, which in so small a cell gains up to 0.12 eV too much by exchange with itself, so it may be bound that much less.", "No run was made at a negative charge, since the search stops where PBEsol shows no level of the defect's own for more electrons, so such a state isn't ruled out. That near the valence-band top, and at so high a charge, (+3/+2) may not lie in the gap at all, given the error of the correction for the cell's size. Not every starting structure settled in the search for a distortion that traps an electron at a charge of +2, so a lower state at a charge of +1 may have been missed.", "The study in r²SCAN has these doubts, which the hybrid hasn't tested. With the Fermi level at the valence-band top, F on C's site and a distant vacancy of F together cost 1.7 eV less, so there this vacancy may turn into such a pair."]}, "run_times": {"this_property": ["Our DFT code, r²SCAN single point, 2 runs (5 atoms): 3 s (726 k-points) and 4 s (196 k-points) on 4 vCPUs (AMD EPYC).", "Our DFT code, r²SCAN single point with band energies, 2 runs (5 atoms, 196 k-points): 3 s (bands at 132 k-points) and 4 s (bands at 22 k-points) on 4 vCPUs (AMD EPYC).", "Our DFT code, HSE06 single point with band energies (5 atoms, 288 k-points, bands at 1 k-point): 20 s on 16 vCPUs (Intel Xeon).", "Our DFT code, r²SCAN single point with band energies (5 atoms, 375 k-points, bands at 4 k-points): 6 s on 4 vCPUs (Intel Xeon).", "Our DFT code, r²SCAN DFPT Γ-point phonons, permittivity and Born charges with their ground state (5 atoms, 288 k-points, further k-points of its own for the field's response): 47 s on 4 vCPUs (Intel Xeon).", "pydefect, finite-size charge corrections, 13 runs: 2 to 3 s each on 4 vCPUs, summing to 33 s.", "Its runs, timed or not, include those on the perfect crystal, and the semilocal search for the defect's structures."]}}